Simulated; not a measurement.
{"formula": "Nb3IrN", "space_group": "Cmcm", "property": "plasma frequency and Fermi velocity", "method": {"name": "r²SCAN", "program": "The DFT code and BoltzTraP2 26.3.1", "known_error": "In our tests on 28 metals, its plasma frequencies missed the measured ones by 13% in the median and were mostly too high, most of all in the magnets Fe and FeSn, at 1.7 and 2.6 times the measured."}, "notes": ["BoltzTraP2 interpolated the bands from 1656 irreducible k-points. The sums over the Fermi surface are at 300 K, without spin–orbit coupling. The plasma frequency is Drude's, unscreened. All electrons are taken to have one mean free path λ, which isn't calculated. Correlations that make electrons heavier are left out."], "values": {"plasma_frequency_eV": 3.59, "rms_fermi_velocity_1e5_m_per_s": 3.22, "resistivity_times_mean_free_path_1e-16_ohm_m2": 13.2, "lowest_plasma_frequency_eV": 3.19, "highest_plasma_frequency_eV": 4.01, "resistivity_times_mean_free_path_along_best_axis_1e-16_ohm_m2": 11.1, "resistivity_times_mean_free_path_along_worst_axis_1e-16_ohm_m2": 15.9}, "structure": {"cell": {"a": 3.088, "b": 11.053, "c": 8.612}, "sites": [["Nb", "4c", 0, 0.0384, 0.25], ["Nb", "8f", 0, 0.3707, 0.0468], ["Ir", "4c", 0, 0.7455, 0.25], ["N", "4a", 0, 0, 0]], "relaxed_in": "r²SCAN", "starting_structure": "a calculated one from the Alexandria database"}, "ground_state": {"method": "r²SCAN", "program": "dft", "energy_above_hull_meV_per_atom": 62, "magnetic_order": "none"}, "notes_on_the_results": {"notes": ["The plasma frequency is 4.01 eV along a, 3.52 along c and 3.19 along b, with a root mean square of 3.59. On their own k-mesh, these sums have 0.70 states per eV and atom at the Fermi level.", "The resistivity times λ is 11.1 × 10⁻¹⁶ Ω m² along a, 13.5 along c and 15.9 along b, with a harmonic mean of 13.2."]}, "run_times": {"this_property": ["r²SCAN single point with band energies, 8 runs (10 atoms, 432 k-points): from 5 s (bands at 114 k-points) to 34 s (bands at 828 k-points) on 16 vCPUs, summing to 2.3 min.", "BoltzTraP2, band interpolation and Boltzmann transport, 4 runs (10 atoms): from 3 s (7 bands, 114 irreducible k-points) to 19 s (10 bands, 1,656 irreducible k-points) on 4 vCPUs (AMD EPYC), summing to 31 s.", "Together these used 39 vCPU-minutes."]}}